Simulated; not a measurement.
{"formula": "SiO2", "space_group": "Ama2", "property": "spin–orbit splittings at the band edges", "method": {"name": "r²SCAN with spin–orbit coupling", "program": "dft", "known_error": "In our tests on 11 semiconductors with no atom heavier than tellurium, r²SCAN's split-off energies were typically 5% under the measured ones (in Carrier and Wei, arXiv:cond-mat/0403409), while its gaps are usually too narrow, and its spin splittings have had only one test against measurement (Sakano et al., arXiv:1205.3005)."}, "notes": ["The bands, and so the gap, were made self-consistent with spin–orbit coupling, with no atom moved.", "The remaining notes are on the crystal's structure and ground state.", "The gap in r²SCAN is typically 20 to 30% too narrow, by our tests."], "caution": "The crystal's structure or ground state is in some doubt; see the notes after the results.", "values": {"r²SCAN_gap_without_the_coupling_eV": 6.41, "r²SCAN_gap_with_the_coupling_eV": 6.41, "valence_top_at": "Γ", "conduction_bottom_at": "Γ", "valence_spin_splitting_meV": 0, "valence_spin_splitting_coefficient_α_eV_Å": "under 0.05", "conduction_spin_splitting_meV": 0, "conduction_spin_splitting_coefficient_α_eV_Å": "under 0.05"}, "measured": ["Measured on SiO2 (hexagonal, P3121): band gap 8.9 eV (direct).", "Measured on SiO2 (phase not stated): band gap 9.0 eV (indirect).", "Measured on SiO2 (phase not stated): band gap 9.0 eV (300 K)."], "structure": {"cell": {"a": 8.293, "b": 8.794, "c": 4.978}, "sites": [["Si", "8c", 0.0627, 0.1645, 0], ["O", "4a", 0, 0, 0.0984], ["O", "4b", 0.25, 0.1572, 0.9154], ["O", "8c", 0.042, 0.2838, 0.2431]], "relaxed_in": "r²SCAN", "starting_structure": "a calculated one from the Alexandria database"}, "ground_state": {"method": "r²SCAN", "program": "dft", "energy_above_hull_meV_per_atom": 7, "magnetic_order": "none"}, "notes_on_the_results": {"notes": ["Without the coupling, neither edge is a threefold level that lies clear of the other bands, so no split-off energy is given.", "Spins at the valence edge: the band's two branches lie within 1 meV of each other. Near Γ they have no splitting that is linear in k, or one with a coefficient under 0.05 eV Å. The fit gives about 0.029, which is too small to be resolved here.", "Spins at the conduction edge: the band's two branches lie within 1 meV of each other. Near Γ they have no splitting that is linear in k, or one with a coefficient under 0.05 eV Å.", "The remaining notes are on the crystal's structure and ground state.", "The crystal lies 7 meV per atom above another structure of this formula, a measured one (COD 9005017) in space group P3_221."]}, "run_times": {"this_property": ["r²SCAN+SOC single point with band energies (12 atoms, 48 k-points, with a search for the band edges over many further k-points): 11 s on 16 vCPUs (AMD EPYC)."]}}